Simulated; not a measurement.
{"formula": "V5Mo4Mn", "space_group": "P4/mmm", "property": "orbital make-up of the electronic states", "method": {"name": "r²SCAN, with Löwdin's projections of the states", "program": "our DFT code", "known_error": "In our tests on 61 crystals, our DFT code and VASP agreed within 0.05 eV on a centre and 1 point on a share nine times in ten, but another choice of orbitals often changes a share by 10 to 60% of itself, and typically moves a centre by 0.1 eV, or by 0.3 for an early metal's d and 0.7 for a metal's p."}, "notes": ["Our DFT code projects the states on free atoms' orbitals, made orthogonal by Löwdin's method, and our own script averages over energy, so counts and shares are approximate.", "A shell's centre is the mean energy of the middle 80% of its filled states, over all its element's atoms, and its marks are the means around their 10% and 90% points. Its count includes its share of the bonds, so a formally empty shell has one too.", "Energies are from the Fermi level, and states are counted down to −12 eV, or −17 for V 3d and Mo 4d. A shell may have gaps between its marks, so its centre is a mean and needn't be a level. Weight in a distant band can pull a mark far out, and the centre too.", "Densities of states are of both spins, and are converged to about 5%, except beside narrow peaks and in dips. Those at the Fermi level are averaged over about 0.1 eV, so beside a steep edge they take in its tail.", "The rest of the states lies in shells that aren't named, such as most elements' outer s, or in no orbital, as between the atoms. Most metals' empty p shells aren't projected on, so their neighbours' counts and shares take in part of that weight.", "The remaining notes are on the crystal's structure and ground state.", "r²SCAN can give a metal moments that are too large, or that the real one lacks, and can choose the wrong order."], "structure": {"cell": {"a": 3.05, "c": 15.211}, "sites": [["V", "1a", 0, 0, 0], ["V", "2g", 0, 0, 0.2016], ["V", "2g", 0, 0, 0.4015], ["Mo", "2h", 0.5, 0.5, 0.1007], ["Mo", "2h", 0.5, 0.5, 0.3024], ["Mn", "1d", 0.5, 0.5, 0.5]], "relaxed_in": "r²SCAN", "starting_structure": "a calculated one from the Alexandria database"}, "values": {"filled_shells": {"V 3d": {"electrons_per_atom": 3.9, "centre_eV": -1.67, "lower_mark_eV": -3.5, "upper_mark_eV": -0.4}, "Mo 4d": {"electrons_per_atom": 5.4, "centre_eV": -2.19, "lower_mark_eV": -3.8, "upper_mark_eV": -0.6}, "Mn 3d": {"electrons_per_atom": 5.7, "centre_eV": -2.36, "lower_mark_eV": -3.6, "upper_mark_eV": -0.8}}, "states_at_the_fermi_level_per_eV_per_atom": 0.62, "mean_states_per_eV_per_atom_in_ranges_from_the_fermi_level": {"−1.5 to 0 eV": 1.32, "−0.3 to 0 eV": 0.84, "0 to 0.3 eV": 0.56, "0 to 1.5 eV": 0.66}, "shares_at_the_fermi_level_percent": {"V 3d": 45, "Mo 4d": 28, "Mn 3d": 6, "the rest": 21}, "states_at_the_fermi_level_per_eV_per_atom_of_its_element": {"V 3d": 0.56, "Mo 4d": 0.44, "Mn 3d": 0.36}}, "ground_state": {"method": "r²SCAN", "program": "our DFT code", "energy_above_hull_meV_per_atom": 22, "magnetic_order": "ferrimagnetic"}, "notes_on_the_results": {"notes": ["Within 1.5 eV of the Fermi level the density of states, per eV and atom and averaged over about 0.1 eV, is highest (1.71) at −0.60 eV. Within 1.5 eV of the Fermi level it is lowest (0.40) at +0.45 eV."]}, "run_times": {"this_property": ["Our DFT code, r²SCAN single point with density of states (10 atoms, 432 k-points, 2,205-point k-mesh for the density of states, spin-polarised): 47 s on 16 vCPUs (AMD EPYC)."]}}